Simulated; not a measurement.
{"property": "hyperfine couplings of a paramagnetic defect, as ESR and ENDOR would see them", "host": "germanium", "formula": "Ge", "defect": "a vacancy of Ge", "symbol": "v_Ge", "charge": -2, "spin_S": "1", "method": "Every coupling is calculated by DFT, and not measured, in the plane-wave PAW program VASP 6.6.1 (a patched build), with the tensors as in Szász, Hornos, Marsman and Gali (Phys. Rev. B 88, 075202). Each is under its method's name: the screened hybrid HSE06; DD-PBE0, an unscreened hybrid with a share of 1/ε∞ = 0.065 of exact exchange (with ε∞ from HSE06 in our DFT code); the meta-GGA r²SCAN; or the GGA PBEsol. With less exact exchange a trapped carrier tends to spread further. The cell has 216 sites, on the measured lattice (at 298 K, doi:10.1107/S0021889875010965), with one mean-value k-point, a cutoff of 280 eV and the PAW files Ge_GW. The starting structure and the spin came from an earlier search over sites, shapes and spins, in r²SCAN and HSE06 in our DFT code. HSE06 relaxed it at that spin, aiming at forces under 0.05 eV/Å. Each method was then made self-consistent at that one structure and spin, from HSE06's orbitals. To show the one k-point's error, which is probably smaller in the hybrids, PBEsol was also run on a 2×2×2 Monkhorst–Pack mesh. It leaves out the frozen core's polarisation at Ge. No quadrupole coupling is given for Ge, as the field gradient there depends too much on the PAW file or on spin–orbit coupling. No zero-field splitting is given, since this method can't give one for spins on heavier atoms or on separate anions. The calculation is scalar-relativistic, with no spin–orbit coupling, and so has no g shift and no orbital term. It has no vibrations either. Nuclear spins, moments and abundances are from EasySpin's table, after Stone (IAEA INDC(NDS)-0658 and 0650).", "lab_check": "For nuclei other than transition-metal guests' own, the method passed its check against 73 measured couplings of 45 centres: HSE06's median error in a coupling's size was 7%, with 65 within 30%. DD-PBE0's was 7%, r²SCAN's 10% and PBEsol's 19%. HSE06's median error in 16 measured quadrupole couplings' sizes was 8%, and 58 of 71 centres had the point group of their source's model. Signs weren't checked, and many of the measured values were read from abstracts or from others' tables. Another 8 measured centres have no finished calculation.", "known_error": "In tests in HSE06 on a few centres, the largest coupling of the atom with the most spin changed by up to 7% in a cell twice as large (5 centres, in SiC, AlN, Si₃N₄ and HfO₂), by up to 3% with a higher cutoff and finer grids (9 centres), and by under 1% when relaxed further (10). In the first two of those tests, weaker couplings changed by up to 11% and 6%. All of those were at the Γ point. For five more centres in smaller cells of InGaZnO₄, In₂O₃ and ZnO, three of them at a mean-value point, the higher cutoff and finer grids changed none by over 4%. In narrower gaps the spin reaches further, and the errors are larger: for Se⁺ in Si, in PBEsol, 512 sites on a mesh changed the nearest Si's coupling by about 20%, and a weaker one by over a factor of two. Each PAW file was tested on a few small radicals or free ions, against all-electron X2C in PySCF in the same functional, with the coupling's operator by our own code. Each isotope below has VASP's error in a for the worst test with s-like spin, and for the worst with pure p or d spin, whose a comes from polarisation alone, where there was such a test. Those errors are percentages of the all-electron HSE06 value, and a positive one lies on the side away from zero. With p or d spin, much of r²SCAN's and PBEsol's difference from HSE06 in a is this error in the core's treatment, so b and the atoms' spins compare the functionals more fairly. The field gradients weren't tested in that way. Quadrupole couplings of B, Zn, Ga, Ge and In may be somewhat off. Searching 61 defects again, with three times the random moves, found a lower state at 7 of their 183 stable charges (4%).", "definitions": "Couplings are for H = S·A·I, with the state's whole spin S, and include the sign of the isotope's magnetic moment. The isotropic part a is the contact term. The axial part b is half of the dipolar principal value of largest size, so an axial tensor has a + 2b along its axis and a − b across it. At g = 2, 28.0 MHz splits a line by 1 mT. Vzz is the electric field gradient's principal value of largest size, and η is |Vxx − Vyy|/|Vzz|. In the methods other than HSE06, b and Vzz are from the principal values whose axes lie nearest to HSE06's. An atom's spin is the net spin, in electrons, of all the space that is nearer to it than to any other atom, so a vacancy's is shared among its neighbours. The parts by angular momentum are those within its PAW sphere, which misses much of a diffuse orbital and can take in some of a neighbour's. Places are in Å from the defect's middle. They and the axes are in the Cartesian frame of the primitive cell below. A small v is a vacancy.", "notes": ["Another state, with S = 0, was relaxed too, and in HSE06 lies 0.02 eV above this one, which is too close to tell which is the ground state.", "In HSE06 17% of the net spin lies on the half of the cell's atoms that are furthest from the defect and from its main spins, so its couplings probably depend on the cell's size.", "In PBEsol on the mesh a level is partly filled, or a filled one lies above an empty one, so there the state isn't a gapped ground state at this spin.", "In PBEsol the largest coupling of the atom with the most spin differs between the one k-point and the mesh by 23% of the larger, so the other methods' values may be rough too."], "structure_in_HSE06": {"in_words": "A 4-fold site of Ge is empty.", "atoms_as_element_x_y_z_spin": ["Ge 1.13 1.13 -1.13 0.01", "Ge -1.20 1.17 1.21 0.23", "Ge 1.17 -1.20 1.21 0.23", "Ge -1.21 -1.21 -1.18 0.23"]}, "spin_on_all_atoms_by_element": {"HSE06": {"Ge": 2.0}, "DD-PBE0": {"Ge": 2.0}, "r²SCAN": {"Ge": 2.0}, "PBEsol": {"Ge": 2.0}, "PBEsol on the mesh": {"Ge": 2.0}}, "isotopes": {"⁷³Ge": {"I": "9/2", "γ/2π_MHz/T": -1.49, "Q_barn": -0.19, "natural_abundance_percent": 7.73, "tests_on_radicals": {"with s-like spin": {"all_electron_a_in_HSE06_MHz": -209, "VASP's_error_percent": {"HSE06": 1, "r²SCAN": -2, "PBEsol": 1}}, "with pure p spin": {"all_electron_a_in_HSE06_MHz": -60.2, "VASP's_error_percent": {"HSE06": -3, "r²SCAN": -14, "PBEsol": 0}}, "VASP's_error_in_b_in_HSE06_percent": 1}}}, "about_the_shells": "No symmetry was imposed on the runs. The approximate point group has those of the crystal's operations that keep the nearby atoms within 0.07 Å (0.2 Å in a flexible network, if its bonds match), and the main spins and their couplings within 15%, in HSE06 or on a mesh if one was run. Spins and tensors are averaged over it, since the supercell and its k-point often have less symmetry than the defect. Where they split like nuclei by more than that, the group found is too low. A shell is the nuclei of one element that lie about as far from the defect's middle and whose principal values match within about 5% of the largest, by symmetry or by chance. Its values are their mean, and its place, neighbours and axis are those of one of them. Only the defect's own atoms, those with the most spin and the most strongly coupled are given, and none that lies nearly as close to the defect's image in the next cell. The values are for one frozen structure, whose spin can be gathered on fewer atoms than ESR finds. A real centre that hops or tunnels between like distortions shows their average, and one on another of the host's sites may differ.", "approximate_point_group": "C3v", "shells": [{"nucleus": "⁷³Ge", "count": 3, "role": "the one with the most spin in HSE06", "place_Å": "-1.21 -1.21 -1.18", "neighbours": "3 Ge at 2.49 to 2.51 Å", "spin_on_each_atom": {"HSE06": 0.231, "DD-PBE0": 0.182, "r²SCAN": 0.204, "PBEsol": 0.155, "PBEsol on the mesh": 0.127}, "spin_in_its_sphere_in_HSE06": {"s": 0.052, "p": 0.092, "d": 0.002}, "isotropic_a_MHz": {"HSE06": -96.3, "DD-PBE0": -75.2, "r²SCAN": -84.9, "PBEsol": -65.2, "PBEsol on the mesh": -50.3}, "axial_b_MHz": {"HSE06": -4.9, "DD-PBE0": -3.67, "r²SCAN": -4.45, "PBEsol": -2.96}, "principal_values_in_HSE06_MHz": [-106, -91.6, -91.2], "axis_of_b_in_HSE06": "0.56 0.56 0.61"}, {"nucleus": "⁷³Ge", "count": 6, "caution": "Some of these results are doubtful; see the notes after them.", "place_Å": "2.75 -0.02 2.75", "from_the_nearest_atom_with_the_most_spin_Å": 2.51, "neighbours": "4 Ge at 2.45 to 2.51 Å", "spin_on_each_atom": {"HSE06": 0.058, "DD-PBE0": 0.052, "r²SCAN": 0.054, "PBEsol": 0.048, "PBEsol on the mesh": 0.034}, "spin_in_its_sphere_in_HSE06": {"s": 0.004, "p": 0.028, "d": 0.002}, "isotropic_a_MHz": {"HSE06": -7.25, "DD-PBE0": -6.3, "r²SCAN": -7.65, "PBEsol": -6.14, "PBEsol on the mesh": -4.13}, "axial_b_MHz": {"HSE06": -1.54, "DD-PBE0": -1.31, "r²SCAN": -1.44, "PBEsol": -1.16, "PBEsol on the mesh": -0.74}, "principal_values_in_HSE06_MHz": [-10.3, -5.92, -5.51], "axis_of_b_in_HSE06": "0.64 0.44 0.63", "notes_on_the_results": {"caution": ["Between the one k-point and the mesh, PBEsol differs by over a third in this shell's largest hyperfine coupling, so every method is rough there."]}}, {"nucleus": "⁷³Ge", "count": 6, "place_Å": "4.21 -4.20 1.40", "from_the_nearest_atom_with_the_most_spin_Å": 4.27, "neighbours": "4 Ge at 2.45 to 2.47 Å", "spin_on_each_atom": {"HSE06": 0.036, "DD-PBE0": 0.033, "r²SCAN": 0.035, "PBEsol": 0.031, "PBEsol on the mesh": 0.023}, "spin_in_its_sphere_in_HSE06": {"s": 0.002, "p": 0.02, "d": 0.001}, "isotropic_a_MHz": {"HSE06": -3.55, "DD-PBE0": -2.9, "r²SCAN": -3.88, "PBEsol": -2.86, "PBEsol on the mesh": -2.09}, "axial_b_MHz": {"HSE06": -1.1, "DD-PBE0": -0.99, "r²SCAN": -1.07, "PBEsol": -0.89, "PBEsol on the mesh": -0.61}, "principal_values_in_HSE06_MHz": [-5.75, -2.51, -2.4], "axis_of_b_in_HSE06": "0.65 -0.59 0.47"}, {"nucleus": "⁷³Ge", "count": 3, "place_Å": "0.08 2.75 -2.75", "from_the_nearest_atom_with_the_most_spin_Å": 4.44, "neighbours": "4 Ge at 2.46 to 2.52 Å", "spin_on_each_atom": {"HSE06": 0.018, "DD-PBE0": 0.018, "r²SCAN": 0.02, "PBEsol": 0.018, "PBEsol on the mesh": 0.031}, "spin_in_its_sphere_in_HSE06": {"s": 0.002, "p": 0.01}, "isotropic_a_MHz": {"HSE06": -3.49, "DD-PBE0": -2.98, "r²SCAN": -3.93, "PBEsol": -2.88, "PBEsol on the mesh": -4.24}, "axial_b_MHz": {"HSE06": -0.53, "DD-PBE0": -0.49, "r²SCAN": -0.54, "PBEsol": -0.45, "PBEsol on the mesh": -0.7}, "principal_values_in_HSE06_MHz": [-4.54, -2.99, -2.93], "axis_of_b_in_HSE06": "0.68 -0.52 0.52"}, {"nucleus": "⁷³Ge", "count": 3, "place_Å": "1.40 -4.22 4.22", "from_the_nearest_atom_with_the_most_spin_Å": 4.27, "neighbours": "4 Ge at 2.45 to 2.46 Å", "spin_on_each_atom": {"HSE06": 0.023, "DD-PBE0": 0.023, "r²SCAN": 0.024, "PBEsol": 0.021, "PBEsol on the mesh": 0.021}, "spin_in_its_sphere_in_HSE06": {"s": 0.002, "p": 0.013}, "isotropic_a_MHz": {"HSE06": -2.72, "DD-PBE0": -2.45, "r²SCAN": -2.93, "PBEsol": -2.44, "PBEsol on the mesh": -1.88}, "axial_b_MHz": {"HSE06": -0.72, "DD-PBE0": -0.67, "r²SCAN": -0.72, "PBEsol": -0.62, "PBEsol on the mesh": -0.58}, "principal_values_in_HSE06_MHz": [-4.17, -2.04, -1.97], "axis_of_b_in_HSE06": "0.65 -0.54 0.54"}], "agreement_between_methods": {"about": "Each is against HSE06. The overlap is 1 − Σ|s − s′|/Σ(|s| + |s′|) over all atoms, and is 1 where their spins are the same. The counts and the mean are over the shells above that have a principal value of 5 MHz or more in HSE06, and the mean is of the changes' sizes, in the principal value whose axis lies nearest to that of HSE06's largest.", "DD-PBE0": {"overlap_of_the_atoms'_spins": 0.9, "shells_with_the_same_sign_of_a": "3 of 3", "same_strongest_shell": true, "mean_change_in_the_largest_principal_value_percent": 17}, "r²SCAN": {"overlap_of_the_atoms'_spins": 0.94, "shells_with_the_same_sign_of_a": "3 of 3", "same_strongest_shell": true, "mean_change_in_the_largest_principal_value_percent": 6}, "PBEsol": {"overlap_of_the_atoms'_spins": 0.83, "shells_with_the_same_sign_of_a": "3 of 3", "same_strongest_shell": true, "mean_change_in_the_largest_principal_value_percent": 23}}, "host_crystal": {"space_group": "Fd-3m", "primitive_cell_Å": ["0.0000 2.8289 -2.8289", "-2.8285 -2.8288 0.0000", "0.0000 2.8289 2.8289"], "supercell_matrix": [[3, 6, 3], [3, 0, 3], [3, 0, -3]], "nearest_image_Å": 17}, "run_times": ["a rough start in PBEsol or PBEsol+U, an HSE06 relaxation, and the couplings in HSE06 and then in the three other methods, and in PBEsol on a mesh, in VASP (215 atoms): 6,371 s on 32 vCPUs (AMD EPYC).", "a rough start in PBEsol or PBEsol+U and an HSE06 relaxation of the other state, in VASP (215 atoms): 3,330 s on 32 vCPUs (AMD EPYC)."]}